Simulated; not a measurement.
{"formula": "WTe3O12", "space_group": "P2", "property": "band gap", "method": {"name": "HSE06, without phonons or spin–orbit coupling, but for the values that name the coupling", "program": "dft", "known_error": "In our tests on 25 oxides of early transition metals to which it gave 2 to 4 eV, HSE06 missed the measured gap, mostly an edge of absorption, by 0.4 eV on average, and was usually too wide."}, "notes": ["The change that spin–orbit coupling makes to the gap is from HSE06 made self-consistent with it.", "Coordinates of k are in the reciprocal axes of the conventional cell."], "values": {"band_gap_eV": 3.51, "gap_type": "indirect", "valence_top_at": "zone-boundary point k = (0, 0, 0.5)", "conduction_bottom_at": "Γ", "least_direct_gap_eV": 3.58, "least_direct_gap_at": "Γ", "band_gap_with_spin_orbit_eV": 3.52, "least_direct_gap_with_spin_orbit_eV": 3.58}, "structure": {"cell": {"a": 4.89, "b": 8.403, "c": 5.17, "beta": 92.93}, "sites": [["W", "1a", 0, 0, 0], ["Te", "1b", 0, 0.1882, 0.5], ["Te", "1c", 0.5, 0.6809, 0], ["Te", "1d", 0.5, 0.4995, 0.5], ["O", "2e", 0.2027, 0.1638, 0.1957], ["O", "2e", 0.2094, 0.0283, 0.696], ["O", "2e", 0.2535, 0.3472, 0.6345], ["O", "2e", 0.2573, 0.8445, 0.1041], ["O", "2e", 0.285, 0.5204, 0.177], ["O", "2e", 0.2918, 0.6657, 0.675]], "relaxed_in": "r²SCAN", "starting_structure": "a calculated one from the Alexandria database"}, "ground_state": {"method": "r²SCAN", "program": "dft", "energy_above_hull_meV_per_atom": 73, "band_gap_eV": 2.48, "band_gap_with_spin_orbit_eV": 2.48, "magnetic_order": "none"}, "notes_on_the_results": {"notes": ["The remaining notes are on the crystal's structure and ground state.", "Another structure of this formula, one from the Materials Project in space group P-1, lies 62 meV per atom below the crystal."]}, "run_times": {"this_property": ["HSE06 single point with band energies, 2 runs (16 atoms): 25 s (18 k-points, bands at 1 k-point) and 39 s (48 k-points, bands at 4 k-points) on 16 vCPUs (AMD EPYC).", "HSE06+SOC single point with band energies (16 atoms, 18 k-points, bands at 1 k-point): 4.8 min on 16 vCPUs (Intel Xeon).", "Together these used 93 vCPU-minutes."]}}